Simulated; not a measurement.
{"title": "The residual resistivity of W (bcc) with B between the sites, 6.0 for each 100 of all its sites", "composition, at.%": {"W": 94.3, "B": 5.7}, "the perfect crystal": "W (bcc), Im-3m (229)", "series": ["The residual resistivity of W (bcc) with B between the sites", "The residual resistivity of W (bcc) with defects, about 6 for each 100 of all the crystal's sites", "The residual resistivity of conductors with B between the sites, about 6 for each 100 of all the crystal's sites"], "method": "The Kubo–Greenwood formula, summed by our own script on the levels and velocities of plane-wave PAW DFT in VASP 6.6.1, in r²SCAN, PBEsol and LDA, all on structures that PBEsol relaxed at 520 eV on 2×2×2 k-points. Each method has one self-consistent run on each cell, on 8 other inequivalent k-points, at 400 eV, with a Gaussian smearing of 0.1 eV and the PBE PAW datasets B and W. The runs have no spin, and no moments were tried. A periodic cell conducts perfectly by itself, so each one's conductivity, as a mean over directions, was summed with an added scattering rate η of 0.1 to 0.5 eV (a Lorentzian's half width), and fitted to 1/(ρ + aη) + cη. The result is the cells' mean ρ, and the extrapolation is our own. The atoms are at rest, so it leaves out phonons, as well as grain boundaries, surfaces, spin–orbit coupling and localisation beyond the cell.", "structures found by": "Three supercells of different shapes each had 200 W sites. In each, 12 B atoms were put at random, but at least 2.45 Å apart, on images of one place. That place is the lowest that the learned potential PET-MAD found for a lone one, by relaxing it from 3 holes and points between neighbours. Each cell was shaken and relaxed on PET-MAD, and PBEsol then relaxed its atoms and its cell. The disorder is frozen in, and wasn't annealed. We didn't calculate whether the crystal would hold so much, or would hold it in this form, so a real film may instead have other defects, clusters or a second phase.", "our tests": "We compared about 680 of our results with about 3 defects for each 100 sites, in PBEsol, with the dilute limit by another method and program, which they needn't match exactly. In hosts with ample carriers, about 530 defects with no spin gave a median of 0.99 times that limit, with four fifths between 0.78 and 1.22 times, and all between 0.3 and 2.5. Another 70 weak scatterers, whose limit is under 5 µΩ·cm, gave 0.8 to 2.3 times, and 34 that were run with spin 0.2 to 1.9. In semimetals and other hosts with few carriers, 46 gave 0.1 to 3.3 times. That leaves out the cases that we call unresolved and ten whose guests lay in another place, and no larger amount was compared. The functionals share these errors, so their spread is no bound on them.", "lab check": "This method narrowly passed its lab check on crystals. r²SCAN (or PBEsol, for three with moments) was off by a factor of 1.32 on average, where our limit for passing is 1.35, against the measured residual resistivities of 21 crystals with 2 to 26% of vacancies or solutes. It gave 0.6 to 1.3 times the measured value, but 3.5 times for one nitride whose perfect crystal is unstable. It put in the right order all ten pairs that differ only in amount, and whose measured values differ by over 20%. None had interstitials or exchanged atoms, and none was of NiAl, TiN, Ru, Mo, Rh or Ir.", "doubts": ["Spin–orbit coupling, which these values lack, raised the resistivity of a lone defect of their sort by 17% in our other runs."], "results": {"r²SCAN": {"the residual resistivity, in µΩ·cm": 39.0, "the same from each cell alone, µΩ·cm": [41.4, 36.9, 38.9], "the same from η of 0.2 to 0.6 eV, µΩ·cm": 41.0, "the same for the perfect crystal, which should give zero, µΩ·cm": 0.1, "states at the Fermi level, per eV and atom": 0.46, "the perfect crystal's states there": 0.4}, "PBEsol": {"the residual resistivity, in µΩ·cm": 37.2, "the same from each cell alone, µΩ·cm": [39.8, 35.0, 36.7], "the same from η of 0.2 to 0.6 eV, µΩ·cm": 39.0, "the same for the perfect crystal, which should give zero, µΩ·cm": 0.1, "states at the Fermi level, per eV and atom": 0.5, "the perfect crystal's states there": 0.44}, "LDA": {"the residual resistivity, in µΩ·cm": 35.3, "the same from each cell alone, µΩ·cm": [37.8, 33.9, 34.2], "the same from η of 0.2 to 0.6 eV, µΩ·cm": 37.1, "the same for the perfect crystal, which should give zero, µΩ·cm": 0.1, "states at the Fermi level, per eV and atom": 0.52, "the perfect crystal's states there": 0.45}}, "the methods' range, as % of their mean": 10, "the resistivity over the number of defects for each 100 of all the sites, µΩ·cm": {"r²SCAN": 6.5, "PBEsol": 6.2, "LDA": 5.9}, "each element's rough share of the states at the Fermi level within the atoms' spheres, in r²SCAN, %": {"W": 99, "B": 1}, "the relaxed cells, in PBEsol": {"density, g/cm³": 19.0, "the perfect crystal's density, g/cm³": 19.7, "swelling over the perfect crystal with as many sites, % by volume (unsure by 0.5 points or more)": 3.7, "a guest's mean number of host atoms within 1.25 times its distance from the second nearest": {"W": 6.0}, "the largest principal strain of any cell against the perfect crystal, at equal volumes, % (unsure by up to 2 points)": 1.0, "rms move of the atoms from their sites, Å": 0.16, "shortest and typical distance from an atom of the first element to the nearest of the second, Å": {"B–B": [3.09, 4.12], "B–W": [1.98, 2.0], "W–W": [2.51, 2.67]}}, "the first cell": {"vectors, Å": [[-3.155, -6.419, -12.683], [3.158, -12.85, 6.347], [-14.232, -1.609, 4.767]], "atoms, Å": [["B", -3.17, -14.45, 0.0], ["B", -3.17, -11.2, -9.49], ["B", -1.59, -7.99, 0.02], ["B", -15.81, -7.98, -3.14], ["B", -9.5, -19.28, -1.55], ["B", -6.3, -8.03, 3.16], ["B", -11.03, -9.64, -1.57], ["B", -9.51, -14.41, 6.36], ["B", -4.74, -9.48, -6.47], ["B", -11.1, -9.63, 6.36], ["B", -4.74, -12.84, -4.75], ["B", -9.5, -12.87, 1.64], ["W", -9.47, -19.3, -3.54], ["W", -7.85, -17.68, -4.79], ["W", -6.33, -16.15, -6.34], ["W", -6.35, -19.29, -3.2], ["W", -4.73, -17.77, -4.76], ["W", -3.12, -16.16, -6.32], ["W", -1.58, -14.54, -7.84], ["W", -1.56, -17.69, -4.75], ["W", -14.23, -14.52, -4.78], ["W", -12.63, -12.84, -6.36], ["W", -14.2, -17.7, -1.56], ["W", -12.63, -16.08, -3.16], ["W", -10.98, -14.43, -4.75], ["W", -9.47, -12.81, -6.36], ["W", -7.93, -11.18, -7.92], ["W", -6.36, -9.57, -9.51], ["W", -4.77, -7.98, -11.14], ["W", -12.63, -19.24, 0.03], ["W", -11.03, -17.7, -1.57], ["W", -9.44, -16.09, -3.2], ["W", -7.86, -14.49, -4.78], ["W", -6.32, -12.84, -6.3], ["W", -4.72, -11.17, -7.91], ["W", -3.18, -9.22, -9.55], ["W", -7.94, -17.72, -1.56], ["W", -6.33, -16.15, -3.14], ["W", -4.72, -14.85, -4.7], ["W", -3.18, -12.89, -6.28], ["W", -1.57, -11.35, -7.98], ["W", -4.8, -17.74, -1.6], ["W", -3.13, -16.15, -3.12], ["W", -1.59, -14.49, -4.73], ["W", -0.03, -16.0, -3.2], ["W", -15.76, -9.6, -6.37], ["W", -14.21, -8.01, -7.92], ["W", -14.17, -11.33, -4.81], ["W", -12.66, -9.62, -6.29], ["W", -11.11, -8.0, -7.91], ["W", -14.22, -14.53, -1.58], ["W", -12.66, -12.95, -3.23], ["W", -11.07, -11.27, -4.75], ["W", -9.58, -9.61, -6.31], ["W", -7.99, -7.97, -7.96], ["W", -6.33, -6.42, -9.53], ["W", -12.65, -16.06, 0.01], ["W", -11.06, -14.59, -1.62], ["W", -9.41, -12.91, -3.27], ["W", -7.94, -11.25, -4.73], ["W", -6.73, -9.56, -6.33], ["W", -4.79, -7.95, -7.93], ["W", -3.09, -6.34, -9.5], ["W", -11.08, -17.53, 1.61], ["W", -9.47, -16.07, 0.01], ["W", -7.83, -14.55, -1.64], ["W", -6.29, -12.86, -3.2], ["W", -4.79, -10.84, -4.82], ["W", -2.76, -9.68, -6.3], ["W", -15.6, -9.97, -3.17], ["W", -7.88, -17.58, 1.65], ["W", -6.31, -16.09, 0.01], ["W", -4.71, -14.49, -1.57], ["W", -3.18, -12.84, -3.2], ["W", -1.5, -11.3, -4.75], ["W", -3.17, -16.45, 0.0], ["W", -1.61, -14.43, -1.56], ["W", 0.01, -12.86, -3.16], ["W", -0.06, -16.01, 0.04], ["W", -14.25, -8.05, -4.7], ["W", -12.65, -6.39, -5.92], ["W", -14.08, -11.37, -1.55], ["W", -12.59, -9.67, -3.12], ["W", -11.06, -8.03, -4.67], ["W", -9.53, -6.42, -6.31], ["W", -12.62, -12.94, 0.02], ["W", -11.08, -11.64, -1.66], ["W", -9.51, -9.64, -3.14], ["W", -7.97, -7.96, -4.7], ["W", -6.36, -6.46, -6.33], ["W", -4.7, -4.84, -7.95], ["W", -12.7, -15.96, 3.21], ["W", -11.04, -14.44, 1.62], ["W", -9.4, -12.97, -0.35], ["W", -7.88, -11.23, -1.63], ["W", -6.39, -9.56, -3.15], ["W", -4.74, -7.97, -4.8], ["W", -3.11, -6.39, -6.36], ["W", -9.49, -16.03, 3.24], ["W", -7.91, -14.44, 1.6], ["W", -6.31, -12.85, -0.06], ["W", -4.78, -11.16, -1.67], ["W", -3.15, -9.6, -3.22], ["W", -1.47, -7.98, -4.82], ["W", -6.3, -16.06, 3.19], ["W", -4.74, -14.46, 1.55], ["W", -3.16, -12.45, -0.05], ["W", -1.55, -11.19, -1.67], ["W", -14.14, -11.28, 1.54], ["W", -1.63, -14.43, 1.58], ["W", -0.03, -12.8, 0.02], ["W", 1.54, -14.45, 1.62], ["W", -15.83, -5.98, -3.15], ["W", -14.22, -7.97, -1.6], ["W", -12.68, -6.32, -3.1], ["W", -12.58, -9.65, -0.03], ["W", -11.07, -7.64, -1.55], ["W", -9.46, -6.37, -3.15], ["W", -7.93, -4.84, -4.72], ["W", -12.65, -12.83, 3.2], ["W", -11.03, -11.28, 1.6], ["W", -9.48, -9.63, -0.02], ["W", -7.91, -7.99, -1.54], ["W", -6.32, -6.41, -3.15], ["W", -4.72, -4.85, -4.73], ["W", -11.12, -14.49, 4.86], ["W", -9.52, -12.87, 3.61], ["W", -7.96, -11.31, 1.53], ["W", -6.32, -9.62, -0.02], ["W", -4.75, -7.99, -1.61], ["W", -3.17, -6.38, -3.22], ["W", -1.58, -4.77, -4.76], ["W", -12.65, -3.56, 0.07], ["W", -7.89, -14.5, 4.84], ["W", -6.33, -12.93, 3.16], ["W", -4.77, -11.26, 1.55], ["W", -3.16, -9.54, -0.03], ["W", -1.55, -8.01, -1.98], ["W", -4.74, -14.49, 4.73], ["W", -3.17, -12.88, 3.16], ["W", -1.59, -11.22, 1.64], ["W", -0.11, -9.64, -0.07], ["W", -1.58, -14.48, 4.74], ["W", 0.0, -12.88, 3.19], ["W", 1.53, -11.23, 1.62], ["W", -14.25, -4.77, -1.54], ["W", -14.18, -7.98, 1.54], ["W", -12.66, -6.42, 0.09], ["W", -11.02, -4.77, -1.58], ["W", -12.67, -9.61, 3.12], ["W", -11.03, -8.03, 1.62], ["W", -9.44, -6.38, 0.05], ["W", -7.88, -4.8, -1.58], ["W", -6.32, -3.23, -3.18], ["W", -11.2, -11.14, 4.77], ["W", -9.47, -9.64, 3.18], ["W", -7.87, -8.04, 1.61], ["W", -6.3, -6.39, 0.01], ["W", -4.74, -4.81, -1.59], ["W", -3.18, -3.21, -3.16], ["W", -11.07, -14.45, 7.95], ["W", -9.54, -12.42, 6.42], ["W", -7.85, -11.25, 4.78], ["W", -6.32, -10.02, 3.15], ["W", -4.78, -8.02, 1.62], ["W", -3.14, -6.43, 0.0], ["W", -1.6, -4.8, -1.59], ["W", -7.96, -14.52, 7.91], ["W", -6.3, -12.88, 6.29], ["W", -4.72, -11.34, 4.78], ["W", -3.24, -9.74, 3.25], ["W", -1.75, -8.12, 2.01], ["W", -0.08, -6.4, -0.07], ["W", -3.15, -12.91, 6.32], ["W", -1.58, -11.32, 4.79], ["W", -0.03, -9.77, 3.27], ["W", 0.0, -12.88, 6.33], ["W", 1.59, -11.29, 4.78], ["W", -14.27, -4.84, 1.66], ["W", -12.65, -6.43, 3.21], ["W", -11.03, -4.86, 1.66], ["W", -9.48, -3.24, 0.0], ["W", 1.14, -8.07, 1.54], ["W", -11.08, -8.06, 4.78], ["W", -9.47, -6.4, 3.19], ["W", -7.92, -4.76, 1.57], ["W", -6.31, -3.21, -0.02], ["W", -11.15, -11.17, 7.97], ["W", -9.1, -9.55, 6.36], ["W", -7.85, -7.96, 4.7], ["W", -6.34, -6.03, 3.15], ["W", -4.71, -4.76, 1.56], ["W", -3.15, -3.22, -0.01], ["W", -1.59, -1.62, -1.58], ["W", -9.48, -12.84, 9.52], ["W", -7.86, -11.19, 7.96], ["W", -6.23, -9.64, 6.32], ["W", -4.78, -8.03, 4.75], ["W", -3.22, -6.36, 3.25], ["W", -1.59, -4.79, 1.64], ["W", -0.01, -3.19, 0.02], ["W", -1.66, -8.14, 4.91], ["W", -0.07, -6.77, 3.38], ["W", -12.65, -3.24, 3.19], ["W", -12.71, -6.46, 6.37], ["W", -11.07, -4.83, 4.77], ["W", -9.5, -3.2, 3.18], ["W", -7.88, -1.65, 1.53], ["W", -7.95, -4.75, 4.79], ["W", -6.35, -3.13, 3.17], ["W", -4.75, -1.62, 1.56], ["W", -14.2, -20.87, -1.58]]}, "run_times": ["relaxations with the learned potential PET-MAD, and not DFT, 5 runs (55 to 212 atoms): 18 to 39 s each on 4 vCPUs (AMD EPYC, Intel Xeon).", "PBEsol relaxation, in VASP, 4 runs (200 to 212 atoms): 1,546 to 5,037 s each on 32 vCPUs (AMD EPYC, Intel Xeon).", "r²SCAN single point with optical matrix elements, in VASP, 6 runs (200 to 212 atoms): 1,446 to 4,111 s each on 32 vCPUs (AMD EPYC).", "PBEsol single point with optical matrix elements, in VASP, 6 runs (200 to 212 atoms): 1,070 to 2,650 s each on 32 vCPUs (AMD EPYC, Intel Xeon).", "LDA single point with optical matrix elements, in VASP, 6 runs (200 to 212 atoms): 814 to 2,626 s each on 32 vCPUs (AMD EPYC, Intel Xeon)."]}